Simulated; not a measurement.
{"formula": "Sr2Mg3Pd4", "space_group": "Cmce", "property": "electric field gradients and quadrupole couplings", "method": {"name": "r²SCAN", "program": "our DFT code", "known_error": "In our tests on 74 crystals, 83 quadrupole couplings of various elements lay typically 10% from the measured ones, and within 25% four times in five, though small ones can be far off."}, "notes": ["The gradients are for atoms at rest. Vzz is the tensor's principal value of largest size. A coupling is the size of eQVzz/h, for the isotope's tabulated quadrupole moment Q (Stone, IAEA, INDC(NDS)-0833, 2021). A site's number counts its element's sites in the structure's order."], "caution": "Some of these results are doubtful; see the notes after them.", "values": {"sites": {"Sr": {"Vzz_1e21_V_per_m2": 1.52, "asymmetry": 0.26, "isotope": "87Sr", "quadrupole_coupling_size_MHz": 11.2, "highest_NQR_line_MHz": 1.86}, "Mg1": {"Vzz_1e21_V_per_m2": -2.24, "asymmetry": 0.12, "Vzz_axis": "at 35° to its shortest bond (to Pd)", "isotope": "25Mg", "quadrupole_coupling_size_MHz": 10.8, "highest_NQR_line_MHz": 3.23}, "Mg2": {"Vzz_1e21_V_per_m2": -0.24, "asymmetry": 0.66, "Vzz_axis": "along b (towards a neighbouring Pd)", "isotope": "25Mg", "quadrupole_coupling_size_MHz": 1.15, "highest_NQR_line_MHz": 0.323}, "Pd1": {"Vzz_1e21_V_per_m2": -10.1, "asymmetry": 0.82, "isotope": "105Pd", "quadrupole_coupling_size_MHz": 162, "highest_NQR_line_MHz": 44.0}, "Pd2": {"Vzz_1e21_V_per_m2": -8.56, "asymmetry": 0.44, "isotope": "105Pd", "quadrupole_coupling_size_MHz": 137, "highest_NQR_line_MHz": 39.6}}}, "structure": {"cell": {"a": 6.029, "b": 16.591, "c": 7.585}, "sites": [["Sr", "8f", 0, 0.1044, 0.4145], ["Mg", "4a", 0, 0, 0], ["Mg", "8e", 0.25, 0.2712, 0.25], ["Pd", "8e", 0.25, 0.4323, 0.25], ["Pd", "8f", 0, 0.1707, 0.016]], "relaxed_in": "r²SCAN", "starting_structure": "a calculated one from the Alexandria database"}, "ground_state": {"method": "r²SCAN", "program": "our DFT code", "energy_above_hull_meV_per_atom": 63, "magnetic_order": "none"}, "notes_on_the_results": {"notes": ["At Mg2, a coarser mesh of k-points changes the gradient by 6%.", "The gradient at Pd1 and Pd2 is what is left of large parts that cancel. In our repeats of gradients over 0.3 × 10²¹ V/m² that passed our other checks, our DFT code's and VASP's sizes differed by over a quarter at 3 of 36 sites of Pd and 12 of 55 of Pt.", "At Sr, Pd1 and Pd2, a coarser mesh of k-points may change the gradient by up to a quarter, or by 0.04 × 10²¹ V/m² where it is small.", "Where the asymmetry is near 1, Vzz's sign and axis say little."]}, "run_times": {"this_property": ["Our DFT code, r²SCAN single point with electric field gradients, 2 runs (18 atoms): 19 s (240 k-points) and 45 s (480 k-points) on 16 vCPUs (Intel Xeon)."]}}